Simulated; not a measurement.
{"formula": "CsHg2AuCl8", "space_group": "P-1", "property": "Mössbauer parameters", "of": {"nucleus": "197Au"}, "method": {"name": "r²SCAN+rVV10", "program": "dft", "known_error": "Those of linear gold(I) were 11 to 38% too small, and those of square-planar gold(III) up to 1.9 mm/s off, most of all where the measured one is near zero."}, "notes": ["Spin–orbit coupling is left out, which can move the gradients at and beside Hg and Au. In our tests it moved some heavy elements' by next to nothing, and Bi's in Bi₂Se₃ by over half.", "The remaining notes are on the crystal's structure and ground state.", "In our tests on compounds of Rh, Ir, Pd, Pt or Au with oxygen or a halogen, the gap in r²SCAN+rVV10 was typically 30 to 50% narrower than HSE06's, which may itself be too wide."], "caution": "The crystal's structure or ground state is in some doubt; see the notes after the results.", "structure": {"cell": {"a": 6.553, "b": 6.787, "c": 9.106, "alpha": 81.83, "beta": 77.77, "gamma": 67.75}, "sites": [["Cs", "1a", 0, 0, 0], ["Hg", "2i", 0.4554, 0.4968, 0.7179], ["Au", "1b", 0, 0, 0.5], ["Cl", "2i", -0.0537, 0.7737, 0.7071], ["Cl", "2i", 0.0465, 0.7382, 0.3463], ["Cl", "2i", 0.3817, 0.3033, 0.9413], ["Cl", "2i", 0.4841, 0.2497, 0.471]], "relaxed_in": "r²SCAN+rVV10", "starting_structure": "a calculated one from the Alexandria database"}, "values": {"sites": {"Au": {"isomer_shift_mm_per_s": null, "quadrupole_splitting_mm_per_s": -0.81, "Vzz_1e21_V_per_m2": -7.56, "asymmetry": 0.15, "Vzz_axis": "at 88° to its shortest bond (to Cl)"}}}, "ground_state": {"method": "r²SCAN+rVV10", "program": "dft", "energy_above_hull_meV_per_atom": 53, "magnetic_order": "none"}, "notes_on_the_results": {"notes": ["The parameters are for atoms at rest. Velocities are for the γ ray of 77.3 keV. The splitting has the sign of eQVzz, for the ground level's tabulated quadrupole moment Q of +547 mb (Stone, IAEA, INDC(NDS)-0833, 2021).", "At Au the isomer shift comes out as +0.11 mm/s.", "By Löwdin's projections in the DFT code, Au's d orbitals hold 9.24 electrons, and dxy + dx²−y² − (dxz + dyz)/2 − dz² is −0.62, with z along the axis of Vzz. These counts move charge from anions to cations, so they compare only between sites with like neighbours, and to about 0.03 electron. A positive imbalance makes Vzz more positive, but uneven p orbitals, which aren't counted, often outweigh it.", "The isomer shift is against a source in Pt, from the density at the nucleus by a straight line that is fitted to the measured shifts of 12 sites. It misses those by nearly a fifth of their range, so the shift isn't given as a value.", "The remaining notes are on the crystal's structure and ground state.", "The crystal's relaxation moved far from the starting structure."]}, "run_times": {"this_property": ["r²SCAN+rVV10 single point with electric field gradients (12 atoms, 120 k-points): 72 s on 4 vCPUs (Intel Xeon).", "r²SCAN+rVV10 single point (12 atoms, 120 k-points): 41 s on 16 vCPUs (Intel Xeon).", "Together these used 16 vCPU-minutes."]}}